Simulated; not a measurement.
{"molecule": "ZrH2F", "what": "How fluorodihydridozirconium ionises, takes up an electron and breaks into ions, in the gas", "formula": "H2FZr", "about": "Each species is calculated as one molecule in vacuum, in its lowest form found. Molecules are chosen to fill series, and some have never been made.", "series": ["The ions of MH2F, in the gas", "The ions of ZrFX2, in the gas", "The ions of ZrH2X, in the gas", "The ions of ZrHₙF, in the gas", "The ions of ZrH₃₋ₙFₙ, in the gas", "The ions of ZrH2Fₙ, in the gas", "Ions by the loss of H from MH2F, in the gas", "Ions by the loss of X from ZrFX2, in the gas", "Ions by the loss of H from ZrH2X, in the gas", "Ions by the loss of H from ZrH₃₋ₙFₙ, in the gas", "Ions by the loss of H from ZrH2Fₙ, in the gas", "Ions by the loss of F from MH2F, in the gas", "Ions by the loss of F from ZrFX2, in the gas", "Ions by the loss of X from ZrH2X, in the gas", "Ions by the loss of F from ZrHₙF, in the gas", "Ions by the loss of F from ZrH₃₋ₙFₙ, in the gas"], "method": {"program": "PySCF 2.15.1, with density fitting. Our own code converges most of its orbitals, by direct minimisation, moves the atoms, and does some of its sums in a faster order.", "structures": "Relaxed in ωB97X-D3(BJ) and def2-TZVP (def2-SVP on C and H past 12 atoms), with core potentials beyond Kr, and with diffuse s and p functions for an anion. Differences of its forces gave the harmonic vibrations. Hirshfeld's charges and spins rest on spherical, spin-restricted Hartree–Fock atoms in their ground configurations, with fractional fillings.", "search": "A neutral's shapes, conformers and spins were searched with the learned potential OrbMol-v2, and then with DFT. Each ion was relaxed in its likely spins, first in def2-SVP, from the neutral's structure, from forms that the potential proposed and, with up to 8 atoms, from stretched and bent ones. It's the lowest form that any start reached, even if its bonds changed. Other isomers weren't searched for, and may lie lower.", "energies": "Differences of single points on those structures, with all electrons and scalar relativity (X2C), in x2c-TZVPPall with diffuse s, p and d functions (on H, x2c-TZVPall with a diffuse s). Each electronic state is the lowest found in ωB97X-D3(BJ), and the other methods start from it. Open shells are unrestricted, and so is a singlet where that was found to lower it. The main method is ωB97M-V, whose VV10 term is added after convergence, and B2GP-PLYP is a double hybrid. Each species has the spin that is lowest in ωB97M-V, unless all three other functionals put another lower. PBE0, and r²SCAN more so, tend to spread a hole or an extra electron too widely, which makes such ions too stable. An anion counts only if it holds its electron, in ωB97M-V and at its own structure, since the energy of one that doesn't depends on the basis.", "CCSD(T)": "On BHandHLYP's determinant of the same state, in x2c-QZVPPall with diffuse s to f functions (on H, x2c-TZVPPall with diffuse s and p). The empty orbitals are cut to the natural ones with fillings over about 10⁻⁴, and MP2 adds the rest. The valence is correlated, with the outer core of groups 1 to 12 and the filled d shell of groups 13 and 14. It isn't extrapolated to a complete basis.", "shared_terms": "Every method's value includes the same spin–orbit shift, from two-component X2C with Boettger's screening, in a split-valence basis, with 30% exact and 70% non-collinear Slater exchange, whose spin part is scaled where a transition metal's spin would otherwise change. In tests that scaling itself lowered a state by up to 0.14 eV (2% of an ionisation energy), and which states had it isn't recorded. The shift can also miss much of a degenerate level's lowering, which matters most in small radicals of heavy metals. Adiabatic values and thresholds are for 0 K, with the same unscaled zero-point energies. Vertical ones have none. An affinity is positive where the anion lies below the neutral.", "neutrals_whose_search_was_refined_in_PBE0-D3(BJ)_in_dft": ["ZrH2"]}, "checks_against_measurements": ["On 24 measured vertical ionisation energies of transition metals' compounds (d⁰ and d¹⁰ halides and oxides, metallocenes and two carbonyls), ωB97M-V is off by a mean of 0.22 eV (2.3%), which passes the limit of 5% that was set beforehand, as do its trends. It had no case like this one, so this counts as unchecked.", "On 23 measured adiabatic ionisation energies of transition metals' compounds (small oxides, carbonyls, Cp compounds and three monofluorides), ωB97M-V is off by a mean of 0.22 eV (2.9%), which passes the limit of 5% that was set beforehand, as do its trends. It had no case like this one, so this counts as unchecked.", "On 36 measured adiabatic electron affinities of transition metals' compounds (mostly oxides and carbonyls, with only two halides), ωB97M-V is off by a mean of 0.20 eV (9.8%), which passes the limit of 12% that was set beforehand, as do its trends. It had no case like this one, so this counts as unchecked.", "On 14 measured vertical detachment energies (two thirds of them of metal halides' closed-shell anions), ωB97M-V is off by a mean of 0.13 eV (2.7%), but that is too few to judge. It gave no value for 1 more. Its mean signed error is -2.0%, and its largest is 0.22 eV. Its differences between related molecules are 17% off, and 5 of the 5 that are clearly not zero have the right sign. The other methods' mean errors are PBE0-D3(BJ) 11.1% on 14, r²SCAN-D4 15.0% on 14, B2GP-PLYP-D3(BJ) 5.4% on 14, CCSD(T) 1.2% on 14.", "On 16 measured thresholds of dissociative ionisation (of halomethanes, three hydrides and three carbonyls), ωB97M-V is off by a mean of 0.25 eV (2.1%), which passes the limit of 3% that was set beforehand, as do its trends. It had no case like this one, so this counts as unchecked.", "Vertical affinities and the other thresholds have no check of their own."], "check_of_the_search": "120 of these molecules, of up to 25 atoms, were drawn at random and calculated again from other starts, with twice the search. Of 63 main-group ones, 59 kept their ionisation energies and adiabatic affinity within 0.05 eV (about 0.5% of an ionisation energy), and in 1 a value changed by over 0.2 eV or only one search found the ion. Of 57 with a transition metal, 54 kept their ionisation energies and adiabatic affinity within 0.05 eV (about 0.5% of an ionisation energy), and in none a value changed by over 0.2 eV or only one search found the ion.", "check_in_a_second_code": "Psi4 1.11 repeated ωB97M-V's single points for 56 small molecules drawn at random, from its own first guess and with no search for the electronic state. Of 99 adiabatic ionisation energies and affinities, 88 agree within 0.02 eV (about 0.2% of an ionisation energy, or 1% of an affinity), and 9 differ by over 0.1 eV. In 8 of those Psi4's total energies are the higher, as they would be if it stopped in a higher state. The median difference is 0.3 meV. ", "doubts": ["Some of these results are doubtful; see the notes after them."], "ionisation": {"vertical_ionisation_energy": {"eV": {"ωB97M-V": 7.81, "PBE0-D3(BJ)": 7.86, "r²SCAN-D4": 7.84, "B2GP-PLYP-D3(BJ)": 7.86, "CCSD(T)": 7.83}, "agreement": "They agree on its sign, and span 0.05 eV (1% of ωB97M-V's).", "of_which_eV": {"spin–orbit": 0.0}}, "adiabatic_ionisation_energy": {"eV": {"ωB97M-V": 7.51, "PBE0-D3(BJ)": 7.54, "r²SCAN-D4": 7.54, "B2GP-PLYP-D3(BJ)": 7.54, "CCSD(T)": 7.52}, "agreement": "They agree on its sign, and span 0.03 eV (0% of ωB97M-V's).", "of_which_eV": {"zero-point": 0.05, "spin–orbit": 0.0}}, "the_ion's_relaxation_from_the_neutral's_structure_in_ωB97M-V_eV": -0.35, "the_orbital_that_is_emptied_in_ωB97M-V": {"percent_on": {"Zr 4d": 68, "Zr 5s": 26, "beyond the free atoms' filled and partly filled shells": 6}, "rms_radius_Å": 1.5, "without_that_electron_it_is_a": "singlet"}}, "attachment": {"vertical_electron_affinity": {"eV": {"ωB97M-V": 0.57, "PBE0-D3(BJ)": 0.59, "r²SCAN-D4": 0.71, "B2GP-PLYP-D3(BJ)": 0.49, "CCSD(T)": 0.67}, "agreement": "They agree on its sign, and span 0.22 eV (39% of ωB97M-V's).", "of_which_eV": {"spin–orbit": 0.0}}, "adiabatic_electron_affinity": {"eV": {"ωB97M-V": 0.75, "PBE0-D3(BJ)": 0.82, "r²SCAN-D4": 0.83, "B2GP-PLYP-D3(BJ)": 0.67, "CCSD(T)": 0.74}, "agreement": "They agree on its sign, and span 0.16 eV (21% of ωB97M-V's).", "of_which_eV": {"zero-point": 0.07, "spin–orbit": 0.0}}, "anion's_vertical_detachment_energy": {"eV": {"ωB97M-V": 0.86, "PBE0-D3(BJ)": 0.95, "r²SCAN-D4": 0.96, "B2GP-PLYP-D3(BJ)": 0.78, "CCSD(T)": 0.84}, "agreement": "They agree on its sign, and span 0.18 eV (21% of ωB97M-V's).", "of_which_eV": {"spin–orbit": 0.0}}, "the_ion's_relaxation_from_the_neutral's_structure_in_ωB97M-V_eV": -0.11, "the_extra_electron's_orbital_in_the_relaxed_anion_in_ωB97M-V": {"percent_on": {"Zr 4d": 97}, "rms_radius_Å": 1.5, "without_that_electron_it_is_a": "doublet"}}, "breaking": {"a_threshold_is": "The least energy that an electron has to bring, for two parts at rest in their lowest forms. An ion can appear later than that, since no barrier or rate of breaking is calculated, and attachment happens only at the molecule's resonances, which aren't calculated either. A negative threshold means that the step gives out energy. To break a bond into neutrals or an ion pair, an electron usually has to excite the molecule first, which can take several eV more than the energy given. Only the breaks that are listed were calculated, and another, such as one within a ligand or the loss of H2 or HX, may need less.", "breaks": [{"parts": [{"species": "ZrHF", "name": "fluorohydridozirconium", "spins": {"ZrHF": "triplet", "ZrHF⁺": "doublet", "ZrHF⁻": "doublet"}, "in_ωB97M-V_eV": {"adiabatic ionisation energy": 6.94, "adiabatic electron affinity": 0.84}}, {"species": "H", "name": "hydrogen atom", "spins": {"H": "doublet", "H⁺": "singlet", "H⁻": "singlet"}, "in_ωB97M-V_eV": {"adiabatic ionisation energy": 13.45, "adiabatic electron affinity": 0.76}}], "thresholds": [{"bond dissociation energy at 0 K": "ZrH2F → ZrHF + H", "eV": {"ωB97M-V": 3.19, "PBE0-D3(BJ)": 3.01, "r²SCAN-D4": 3.04, "B2GP-PLYP-D3(BJ)": 3.11, "CCSD(T)": 3.2}, "agreement": "They agree on its sign, and span 0.19 eV (6% of ωB97M-V's).", "of_which_eV": {"zero-point": -0.16, "spin–orbit": 0.0}}, {"dissociative ionisation": "e⁻ + ZrH2F → ZrHF⁺ + H + 2 e⁻", "eV": {"ωB97M-V": 10.12, "PBE0-D3(BJ)": 10.09, "r²SCAN-D4": 10.18, "B2GP-PLYP-D3(BJ)": 10.14, "CCSD(T)": 10.24}, "agreement": "They agree on its sign, and span 0.15 eV (1% of ωB97M-V's).", "of_which_eV": {"zero-point": -0.14, "spin–orbit": 0.0}, "dissociation_energy_of_ZrH2F⁺_into_these_in_ωB97M-V_eV": 2.61}, {"dissociative ionisation": "e⁻ + ZrH2F → ZrHF + H⁺ + 2 e⁻", "eV": {"ωB97M-V": 16.64, "PBE0-D3(BJ)": 16.65, "r²SCAN-D4": 16.65, "B2GP-PLYP-D3(BJ)": 16.69, "CCSD(T)": 16.8}, "agreement": "They agree on its sign, and span 0.16 eV (1% of ωB97M-V's).", "of_which_eV": {"zero-point": -0.16, "spin–orbit": 0.0}, "dissociation_energy_of_ZrH2F⁺_into_these_in_ωB97M-V_eV": 9.13}, {"dissociative attachment": "e⁻ + ZrH2F → ZrHF⁻ + H", "eV": {"ωB97M-V": 2.35, "PBE0-D3(BJ)": 2.26, "r²SCAN-D4": 2.3, "B2GP-PLYP-D3(BJ)": 2.37, "CCSD(T)": 2.22}, "agreement": "They agree on its sign, and span 0.15 eV (6% of ωB97M-V's).", "of_which_eV": {"zero-point": -0.18, "spin–orbit": -0.01}, "dissociation_energy_of_ZrH2F⁻_into_these_in_ωB97M-V_eV": 3.1}, {"dissociative attachment": "e⁻ + ZrH2F → ZrHF + H⁻", "eV": {"ωB97M-V": 2.42, "PBE0-D3(BJ)": 2.43, "r²SCAN-D4": 2.37, "B2GP-PLYP-D3(BJ)": 2.61, "CCSD(T)": 2.48}, "agreement": "They agree on its sign, and span 0.24 eV (10% of ωB97M-V's).", "of_which_eV": {"zero-point": -0.16, "spin–orbit": 0.0}, "dissociation_energy_of_ZrH2F⁻_into_these_in_ωB97M-V_eV": 3.17}, {"ion pair": "e⁻ + ZrH2F → ZrHF⁺ + H⁻ + e⁻", "eV": {"ωB97M-V": 9.36, "PBE0-D3(BJ)": 9.51, "r²SCAN-D4": 9.5, "B2GP-PLYP-D3(BJ)": 9.63, "CCSD(T)": 9.52}, "agreement": "They agree on its sign, and span 0.27 eV (3% of ωB97M-V's).", "of_which_eV": {"zero-point": -0.14, "spin–orbit": 0.0}}]}, {"parts": [{"species": "ZrH2", "name": "zirconium dihydride", "spins": {"ZrH2": "triplet", "ZrH2⁺": "doublet", "ZrH2⁻": "doublet"}, "in_ωB97M-V_eV": {"adiabatic ionisation energy": 6.87, "adiabatic electron affinity": 0.7}}, {"species": "F", "name": "fluorine atom", "spins": {"F": "doublet", "F⁺": "triplet", "F⁻": "singlet"}, "in_ωB97M-V_eV": {"adiabatic ionisation energy": 17.43, "adiabatic electron affinity": 3.34}}], "thresholds": [{"bond dissociation energy at 0 K": "ZrH2F → ZrH2 + F", "eV": {"ωB97M-V": 6.93, "PBE0-D3(BJ)": 6.74, "r²SCAN-D4": 6.86, "B2GP-PLYP-D3(BJ)": 6.94, "CCSD(T)": 7.01}, "agreement": "They agree on its sign, and span 0.27 eV (4% of ωB97M-V's).", "of_which_eV": {"zero-point": -0.08, "spin–orbit": -0.01}}, {"dissociative ionisation": "e⁻ + ZrH2F → ZrH2⁺ + F + 2 e⁻", "eV": {"ωB97M-V": 13.8, "PBE0-D3(BJ)": 13.77, "r²SCAN-D4": 14.01, "B2GP-PLYP-D3(BJ)": 13.9, "CCSD(T)": 13.97}, "agreement": "They agree on its sign, and span 0.24 eV (2% of ωB97M-V's).", "of_which_eV": {"zero-point": -0.06, "spin–orbit": -0.01}, "dissociation_energy_of_ZrH2F⁺_into_these_in_ωB97M-V_eV": 6.29}, {"dissociative ionisation": "e⁻ + ZrH2F → ZrH2 + F⁺ + 2 e⁻", "eV": {"ωB97M-V": 24.36, "PBE0-D3(BJ)": 24.17, "r²SCAN-D4": 24.38, "B2GP-PLYP-D3(BJ)": 24.31, "CCSD(T)": 24.33}, "agreement": "They agree on its sign, and span 0.21 eV (1% of ωB97M-V's).", "of_which_eV": {"zero-point": -0.08, "spin–orbit": -0.01}, "dissociation_energy_of_ZrH2F⁺_into_these_in_ωB97M-V_eV": 16.85}, {"dissociative attachment": "e⁻ + ZrH2F → ZrH2⁻ + F", "eV": {"ωB97M-V": 6.23, "PBE0-D3(BJ)": 6.13, "r²SCAN-D4": 6.23, "B2GP-PLYP-D3(BJ)": 6.36, "CCSD(T)": 6.15}, "agreement": "They agree on its sign, and span 0.23 eV (4% of ωB97M-V's).", "of_which_eV": {"zero-point": -0.12, "spin–orbit": -0.03}, "dissociation_energy_of_ZrH2F⁻_into_these_in_ωB97M-V_eV": 6.98}, {"dissociative attachment": "e⁻ + ZrH2F → ZrH2 + F⁻", "eV": {"ωB97M-V": 3.6, "PBE0-D3(BJ)": 3.52, "r²SCAN-D4": 3.57, "B2GP-PLYP-D3(BJ)": 3.59, "CCSD(T)": 3.66}, "agreement": "They agree on its sign, and span 0.14 eV (4% of ωB97M-V's).", "of_which_eV": {"zero-point": -0.08, "spin–orbit": -0.01}, "dissociation_energy_of_ZrH2F⁻_into_these_in_ωB97M-V_eV": 4.34}, {"ion pair": "e⁻ + ZrH2F → ZrH2⁺ + F⁻ + e⁻", "eV": {"ωB97M-V": 10.46, "PBE0-D3(BJ)": 10.55, "r²SCAN-D4": 10.72, "B2GP-PLYP-D3(BJ)": 10.55, "CCSD(T)": 10.63}, "agreement": "They agree on its sign, and span 0.26 eV (2% of ωB97M-V's).", "of_which_eV": {"zero-point": -0.06, "spin–orbit": 0.0}}]}], "notes": ["In ωB97M-V the lowest dissociative ionisation here is e⁻ + ZrH2F → ZrHF⁺ + H + 2 e⁻, at 10.12 eV. It's the lowest in the other methods too.", "In ωB97M-V the lowest dissociative attachment here is e⁻ + ZrH2F → ZrHF⁻ + H, at 2.35 eV. It's the lowest in the other methods too."]}, "structures": [{"species": "ZrH2F", "spin": "doublet", "⟨S²⟩_in_ωB97M-V": 0.75, "starts_relaxed": {"by the learned potential": 16, "by DFT": 5}, "in_ωB97X-D3(BJ)": {"parts": [{"part": "Zr", "count": 1, "Hirshfeld_charge_e": 0.67, "Hirshfeld_spin": 0.98}, {"part": "H", "count": 2, "distances_Å": {"Zr–H": 1.873}, "Hirshfeld_charge_e": -0.2, "Hirshfeld_spin": 0.0}, {"part": "F", "count": 1, "distances_Å": {"Zr–F": 1.897}, "Hirshfeld_charge_e": -0.27, "Hirshfeld_spin": 0.01}], "angles_degrees": {"F–Zr–H": [117], "H–Zr–H": [118]}, "zero_point_energy_eV": 0.322, "harmonic_wavenumbers_cm⁻¹": "197 398 591 706 1640 1661", "atoms_Å": "Zr 0.000 0.000 0.000; H -0.266 1.136 -1.465; H -1.209 0.104 1.426; F 1.791 -0.460 0.422"}}, {"species": "ZrH2F⁺", "spin": "singlet", "spins_relaxed": ["singlet", "triplet"], "starts_relaxed": {"by the learned potential": 24, "by DFT": 9}, "in_ωB97X-D3(BJ)": {"parts": [{"part": "Zr", "count": 1, "Hirshfeld_charge_e": 1.34}, {"part": "H", "count": 2, "distances_Å": {"Zr–H": 1.788}, "Hirshfeld_charge_e": -0.1}, {"part": "F", "count": 1, "distances_Å": {"Zr–F": 1.823}, "Hirshfeld_charge_e": -0.15}], "angles_degrees": {"F–Zr–H": [104], "H–Zr–H": [108]}, "zero_point_energy_eV": 0.37, "harmonic_wavenumbers_cm⁻¹": "419 456 550 784 1868 1891", "atoms_Å": "Zr 0.000 0.000 0.000; H -0.071 1.374 -1.142; H -0.910 0.446 1.473; F 1.737 -0.023 0.550"}}, {"species": "ZrH2F⁻", "spin": "triplet", "⟨S²⟩_in_ωB97M-V": 2.0, "spins_relaxed": ["singlet", "triplet"], "electronic_energies_of_other_low_spins_over_this_one_eV": {"singlet": {"ωB97M-V": 0.0, "PBE0-D3(BJ)": 0.07, "r²SCAN-D4": -0.01, "B2GP-PLYP-D3(BJ)": -0.04, "note": "This is a mixture of spins (⟨S²⟩ is 0.15 in ωB97M-V), so the pure singlet's gap may differ much."}}, "starts_relaxed": {"by the learned potential": 40, "by DFT": 16}, "in_ωB97X-D3(BJ)": {"parts": [{"part": "Zr", "count": 1, "Hirshfeld_charge_e": -0.07, "Hirshfeld_spin": 1.91}, {"part": "H", "count": 2, "distances_Å": {"Zr–H": 1.97}, "Hirshfeld_charge_e": -0.28, "Hirshfeld_spin": 0.04}, {"part": "F", "count": 1, "distances_Å": {"Zr–F": 1.973}, "Hirshfeld_charge_e": -0.36, "Hirshfeld_spin": 0.02}], "angles_degrees": {"F–Zr–H": [121, 122], "H–Zr–H": [113]}, "zero_point_energy_eV": 0.255, "harmonic_wavenumbers_cm⁻¹": "141 254 447 575 1302 1387", "atoms_Å": "Zr 0.000 0.000 0.000; H -0.359 1.338 -1.401; H -1.521 -0.259 1.224; F 1.841 -0.460 0.541"}}], "notes_on_the_results": {"doubts": ["The methods disagree on the spin of ZrH2F⁻: the singlet is lower in B2GP-PLYP-D3(BJ), by up to 0.04 eV. The relaxed ZrH2F⁻ is taken as the triplet in every method.", "In the reference determinant of CCSD(T), ZrHF⁻ is a mixture of spins (⟨S²⟩ is 0.93, against 0.75 for a pure doublet), which makes CCSD(T) and B2GP-PLYP-D3(BJ) less sure.", "In the reference determinant of B2GP-PLYP-D3(BJ), ZrH2⁻ is a mixture of spins (⟨S²⟩ is 1.32, against 0.75 for a pure doublet), which makes B2GP-PLYP-D3(BJ) less sure.", "In the reference determinant of CCSD(T), ZrH2F⁻ at the neutral's structure is a mixture of spins (⟨S²⟩ is 0.47, against 0.00 for a pure singlet), which makes CCSD(T) and B2GP-PLYP-D3(BJ) less sure."]}, "run_times": ["search over shapes, conformers and spins, with the learned potential OrbMol-v2, 2 runs (3 to 4 atoms): 12 to 14 s each on 4 vCPUs (AMD EPYC).", "ωB97X-D3(BJ) relaxations of a neutral species, with its vibrations, and its single points in four functionals and with spin–orbit coupling, and its ions at that structure, its Hartree–Fock orbitals and its dipole in small fields, in PySCF, 5 runs (1 to 4 atoms): 6 to 213 s each on 4 vCPUs (AMD EPYC, Intel Xeon).", "CCSD(T) in a quadruple-zeta basis, in PySCF, 3 runs (4 atoms): 22 to 178 s each on 8 vCPUs (AMD EPYC).", "search over the ions' shapes, conformers and spins, with the learned potential OrbMol-v2, 3 runs (3 to 4 atoms): 14 to 16 s each on 4 vCPUs (AMD EPYC, Intel Xeon).", "ωB97X-D3(BJ) relaxations of a cation, with its vibrations, and its single points in four functionals and with spin–orbit coupling, in PySCF, 5 runs (1 to 4 atoms): 4 to 106 s each on 4 vCPUs (AMD EPYC, Intel Xeon).", "ωB97X-D3(BJ) relaxations of an anion, with its vibrations, and its single points in four functionals and with spin–orbit coupling, in PySCF, 5 runs (1 to 4 atoms): 4 to 374 s each on 4 vCPUs (AMD EPYC, Intel Xeon).", "CCSD(T) in a quadruple-zeta basis, in PySCF, 12 runs (1 to 3 atoms): 4 to 124 s each on 4 vCPUs (AMD EPYC, Intel Xeon).", "a repeat of two charges' ωB97M-V single points, for the orbital between them, in PySCF (4 atoms): 59 s on 4 vCPUs (Intel Xeon)."]}